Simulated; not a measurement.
{"formula": "KLiWF6", "space_group": "C2/c", "property": "orbital make-up of the electronic states", "method": {"name": "r²SCAN+U (U = 3 eV on W), with Löwdin's projections of the states", "program": "our DFT code", "known_error": "In our tests on eleven compounds of Cr to Ni, VASP's U, which acts on other orbitals than our DFT code's, gave the d states 1 to 9 points more of the valence edge, in one made the lowest empty state another band's, and moved the d states' centre up by up to 0.4 eV and the anion's p down by up to 0.6 in the five where those were compared, while another choice of orbitals often changes a share by 10 to 60% of itself."}, "notes": ["Our DFT code projects the states on free atoms' orbitals, made orthogonal by Löwdin's method, and our own script averages over energy, so counts and shares are approximate.", "A shell's centre is the mean energy of the middle 80% of its filled states, over all its element's atoms, and its marks are the means around their 10% and 90% points. Its count includes its share of the bonds, so a formally empty shell has one too.", "What a shell has below the lowest energy that is counted, as in the 2s bands of N, O and F, is left out, so its count can be short.", "Energies are from the valence-band top, and states are counted down to −12 eV, or −17 for K 3p. A shell may have gaps between its marks, so its centre is a mean and needn't be a level. Weight in a distant band can pull a mark far out, and the centre too.", "The U lowers the filled states of the shell that it acts on and raises the empty ones, so these figures depend on its size.", "The shares of the highest filled and the lowest empty state are means over any states that are degenerate with them. Those within 0.3 eV can differ, since a flatter band nearby can outweigh that state.", "The rest of the states lies in shells that aren't named, such as most elements' outer s, or in no orbital, as between the atoms. Most metals' empty p shells aren't projected on, so their neighbours' counts and shares take in part of that weight.", "These states are calculated without spin–orbit coupling, which would split W 5d.", "The remaining notes are on the crystal's structure and ground state.", "The gap in r²SCAN+U may be too narrow, but a U on Mo or W can also open a gap in a crystal that is really a metal.", "The magnetic orders were compared without spin–orbit coupling, which is strong on W, and can change which is lowest.", "r²SCAN+U can choose the wrong magnetic order, or give one to a crystal that really has none.", "With a U, an order of the d orbitals can distort a crystal far more than it really does."], "caution": "The crystal's structure or ground state is in some doubt; see the notes after the results.", "structure": {"cell": {"a": 5.464, "b": 9.054, "c": 11.376, "beta": 90.94}, "sites": [["K", "4a", 0, 0, 0], ["Li", "4e", 0, 0.3215, 0.25], ["W", "4e", 0, 0.6643, 0.25], ["F", "8f", 0.137, 0.4981, 0.342], ["F", "8f", 0.1831, 0.1954, 0.8478], ["F", "8f", 0.1888, 0.1757, 0.3426]], "relaxed_in": "r²SCAN+U (U = 3 eV on W)", "starting_structure": "a calculated one from the Alexandria database"}, "values": {"filled_shells": {"K 3p": {"electrons_per_atom": 6.0, "centre_eV": -12.28, "lower_mark_eV": -12.3, "upper_mark_eV": -12.2}, "W 5d": {"electrons_per_atom": 3.3, "centre_eV": -4.0, "lower_mark_eV": -6.8, "upper_mark_eV": -0.1}, "F 2p": {"electrons_per_atom": 5.6, "centre_eV": -4.95, "lower_mark_eV": -6.6, "upper_mark_eV": -3.9}}, "shares_within_0.3_eV_of_the_valence_band_top_percent": {"W 5d": 64, "F 2p": 34, "the rest": 3}, "shares_within_0.3_eV_of_the_conduction_band_bottom_percent": {"W 5d": 78, "F 2p": 19, "the rest": 4}, "shares_of_the_highest_filled_state_percent": {"W 5d": 63, "F 2p": 35, "the rest": 2}, "shares_of_the_lowest_empty_state_percent": {"W 5d": 78, "F 2p": 17, "the rest": 4}, "other_spins_edge_below_the_valence_band_top_eV": 3.67, "other_spins_edge_above_the_conduction_band_bottom_eV": 1.01, "top_and_bottom_have_opposite_spins": false}, "ground_state": {"method": "r²SCAN+U", "program": "our DFT code", "energy_above_hull_meV_per_atom": 19, "magnetic_order": "ferromagnetic", "kind_of_order_is_decided_in_this_method": false}, "notes_on_the_results": {"notes": ["The highest energy at which K 3p holds most of the states is −12.17 eV, and the next band begins 5.00 eV above that.", "The remaining notes are on the crystal's structure and ground state.", "The crystal's relaxation began in space group P-31c with 18 atoms in the primitive cell, and didn't keep that symmetry.", "The lowest calculated mixture of competing phases rests on the fitted energy of W, with which that metal's compounds are usually off by 0.1 eV for each of its atoms, and seldom by over 0.3. Alloys and other metal-rich compounds of W are left out in r²SCAN+U, and one of them might lower the mixture.", "The magnetic order is undecided, since the lowest states are too close to rank with confidence.", "The electrons with a U may settle in several states, and this is the lowest that a search found in this cell."]}, "run_times": {"this_property": ["Our DFT code, r²SCAN+U single point with density of states (18 atoms, 108 k-points, 720-point k-mesh for the density of states, spin-polarised): 87 s on 16 vCPUs (Intel Xeon)."]}}